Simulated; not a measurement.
{"formula": "In7Te10", "space_group": "R32", "property": "surface energy and band edges", "of": {"face": "(1 1 -2 0)", "terminations": ["2 Te, with 2 In at 0.52 Å and Te at 0.67 Å beneath it as cut", "Te, with 2 Te at 0.69 Å beneath it as cut"]}, "method": {"name": "r²SCAN+rVV10 on a slab", "program": "dft"}, "notes": ["The cut breaks 2.4 In–Te (2.84 Å) bonds per nm², for the two new faces together.", "The slab's two sides differ, so its energy and stress are their means, and any pair of numbers is in the order of the terminations.", "The slab is bare and stoichiometric. A learned potential (PET-OMat) chose its cut and starting positions, from which r²SCAN+rVV10 relaxed it, with its middle held.", "The values leave out spin–orbit coupling.", "The remaining notes are on the crystal's structure and ground state.", "The gap in r²SCAN+rVV10 is typically 20 to 30% too narrow, by our tests.", "With spin–orbit coupling a gap in r²SCAN+rVV10 is usually too narrow, so it needn't be nearer the real one than the gap without."], "caution": "Some of these results are doubtful; see the notes after them.", "structure": {"cell": {"a": 14.998, "c": 19.016}, "sites": [["In", "6c", 0, 0, 0.073], ["In", "18f", -0.001, 0.5789, 0.2512], ["In", "18f", 0.0833, 0.8884, 0.2699], ["Te", "6c", 0, 0, 0.3362], ["Te", "9d", 0.402, 0, 0], ["Te", "9e", 0.8366, 0, 0.5], ["Te", "18f", 0.0297, 0.5642, 0.398], ["Te", "18f", 0.0444, 0.1933, 0.1299]], "relaxed_in": "r²SCAN+rVV10", "starting_structure": "a measured one from the Crystallography Open Database", "slab": {"atoms": 102, "thickness_A": 22.5, "surface_cell": {"a": 10.73, "b": 15.35, "gamma": 88.1}}}, "values": {"mean_surface_energy_J_per_m2": null, "ionisation_energy_eV": null, "electron_affinity_eV": null}, "ground_state": {"method": "r²SCAN+rVV10", "program": "dft", "energy_above_hull_meV_per_atom": 0, "magnetic_order": "none"}, "notes_on_the_results": {"notes": ["More than 3.5 Å below the face, neighbouring atoms move 0.5 Å against each other as the slab relaxes, so it may no longer be a piece of this crystal. So its figures are unreliable, and none is given as a value.", "The remaining notes are on the crystal's structure and ground state.", "The ground state's band edges weren't searched for again with spin–orbit coupling, so its gap with that may be too wide."], "on_the_method": {"known_error": "None applies, since it gives no value."}}, "run_times": {"this_property": ["The learned potential PET-OMat, first guess at the structure, which DFT may not use (34 atoms): 9 s on 4 vCPUs (AMD EPYC).", "The learned potential PET-OMat, screening and relaxations of candidate slabs, 4 runs: from 1.9 min (at most 128 atoms, 1 face) to 12 min (at most 128 atoms, 13 faces) on 16 vCPUs (AMD EPYC), summing to 27 min.", "r²SCAN+rVV10 single point, 20 runs: from 20 s (34 atoms, 16 k-points) to 11 min (136 atoms, 6 k-points, cell with vacuum) on 16 vCPUs, summing to 65 min.", "r²SCAN+rVV10 single point (34 atoms, 12 k-points): 50 s on 4 vCPUs (AMD EPYC).", "r²SCAN+rVV10 single point (136 atoms, 18 k-points, cell with vacuum): 15 min on 32 vCPUs (Intel Xeon).", "r²SCAN+rVV10 relaxation in a fixed cell, 6 runs (cell with vacuum): from 94 s (68 atoms, 4 k-points, 6 steps) to 18 min (136 atoms, 6 k-points, 11 steps) on 16 vCPUs (AMD EPYC), summing to 33 min.", "r²SCAN+rVV10 relaxation in a fixed cell (170 atoms, 4 k-points, cell with vacuum, 10 steps): 9.2 min on 32 vCPUs (AMD EPYC).", "r²SCAN+rVV10 single point with band energies, 3 runs: from 21 s (34 atoms, 3×3×3 k-mesh, bands at 1 k-point) to 11 min (136 atoms, 6 k-points, bands at 10 k-points, cell with vacuum) on 16 vCPUs (AMD EPYC), summing to 19 min.", "r²SCAN+rVV10 single point with band energies (170 atoms, 4 k-points, bands at 9 k-points, cell with vacuum): 11 min on 32 vCPUs (AMD EPYC).", "r²SCAN+rVV10 single point with band energies (34 atoms, 2×2×2 k-mesh, bands at 1 k-point): 30 s on 4 vCPUs (AMD EPYC).", "HSE06 single point with band energies (34 atoms, 4 k-points, bands at 3 k-points): 74 s on 32 vCPUs (AMD EPYC).", "HSE06 single point (68 atoms, 2 k-points, cell with vacuum): 24 min on 32 vCPUs (AMD EPYC).", "Together these used 71 vCPU-hours.", "These runs were for 5 cuts of its faces together."]}}